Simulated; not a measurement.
{"formula": "VP", "space_group": "P6_3/mmc", "property": "surface energy and work function", "of": {"face": "(1 0 -1 0)", "termination": "P, with 2 V at 0.95 Å beneath it as cut"}, "method": {"name": "r²SCAN on a slab", "program": "dft", "known_error": "In our r²SCAN tests on four faces of Fe and Ni, work functions were 0.25 to 1.0 eV too low, and Fe's mean surface energy matched measurement; other magnets' are untested."}, "notes": ["The slab was started in the crystal's magnetic order, and no other was tried at the face.", "The surface stress is rough: in our test on one face of a metal, it went from 0.8 to 1.9 N/m with the mesh and the thickness.", "The moments are sizes, for each element's outermost atoms, however deep those lie. Each is within a sphere whose radius is about 0.4 of its atom's shortest bond, so a change in that bond at the face changes the value by that alone.", "The cut breaks 20.3 V–P (2.42 Å) and 20.3 V–V (3.27 Å) bonds per nm², for the two new faces together.", "The slab is bare and stoichiometric. A learned potential (PET-OMat) chose its cut and starting positions, from which r²SCAN relaxed it. A reconstruction may have been missed, and no other thickness was tried.", "The remaining notes are on the crystal's structure and ground state.", "A non-collinear magnetic order, of which none was calculated, may be lower.", "r²SCAN can give a metal moments that are too large, or that the real one lacks, and can choose the wrong order."], "caution": "The crystal's structure or ground state is in some doubt; see the notes after the results.", "values": {"surface_energy_J_per_m2": 1.6, "work_function_eV": 5.01, "tensile_surface_stress_averaged_over_directions_N_per_m": 0.4, "outer_atoms_move_out_from_slab_middle_A": {"P": 0.01}, "moment_within_spheres_of_topmost_atoms_μB": {"V": 1.36}, "their_moment_within_spheres_in_the_crystal_μB": {"V": 1.14}}, "structure": {"cell": {"a": 3.267, "c": 6.054}, "sites": [["V", "2a", 0, 0, 0], ["P", "2c", "1/3", "2/3", 0.25]], "relaxed_in": "r²SCAN", "starting_structure": "a measured one from the Crystallography Open Database", "slab": {"atoms": 16, "thickness_A": 11.4, "surface_cell": {"a": 3.26, "b": 6.05, "gamma": 90.0}}}, "ground_state": {"method": "r²SCAN", "program": "dft", "energy_above_hull_meV_per_atom": 0, "magnetic_order": "antiferromagnetic"}, "notes_on_the_results": {"notes": ["The remaining notes are on the crystal's structure and ground state.", "Only estimates put some other structures of this formula higher, so one may still be lower. They rest partly on a stored DFT result in the DFT code's r²SCAN+rVV10, shifted by a fit to the scale of the DFT code's r²SCAN, and partly on a structure that a learned potential relaxed, and DFT didn't.", "In its magnetic order, a distortion strains the crystal by up to 0.3%, which is averaged out in the structure that is given."]}, "run_times": {"this_property": ["The learned potential PET-OMat, first guess at the structure, which DFT may not use (8 atoms): 10 s on 4 vCPUs (AMD EPYC).", "The learned potential PET-OMat, screening and relaxations of candidate slabs, 3 runs (at most 96 atoms): from 22 s (1 face) to 2.7 min (13 faces) on 16 vCPUs, summing to 4.3 min.", "r²SCAN relaxation in a fixed cell, 4 runs (spin-polarised, cell with vacuum): from 22 s (16 atoms, 72 k-points, 4 steps) to 3.0 min (80 atoms, 18 k-points, 5 steps) on 16 vCPUs (AMD EPYC), summing to 7.9 min.", "r²SCAN single point, 8 runs (spin-polarised): from 13 s (8 atoms, 1,836 k-points) to 3.7 min (80 atoms, 36 k-points, cell with vacuum) on 16 vCPUs (AMD EPYC), summing to 12 min.", "Together these used 6.3 vCPU-hours.", "These runs were for 4 cuts of its faces together."]}}